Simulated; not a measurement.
{"material": "amorphous ZrO₂", "defect": "Al in place of Zr", "method": "These results are calculated by density functional theory, in the hybrid HSE06 unless a key names another functional. The film is modelled by 6 periodic cells, with no surface, which were chosen from 12 for a low energy and a wide gap. First the learned potential PET-MAD-S 1.6 quenched them from the melt at about 70 K/ps, with springs to keep hot anions from pairing. r²SCAN then aged each by keeping whichever of over 100 local disturbances lowered it, and r²SCAN+rVV10 relaxed it to zero stress. Plain r²SCAN then relaxed its atoms once more. Each site is a random Zr atom of a cell. The film only relaxes about the defect, and isn't melted or annealed with it, so an impurity that was there during growth may be bonded otherwise. Our plane-wave PAW DFT code relaxed each charge at fixed volume and spin, first in r²SCAN (500 eV) from distorted starts and from the neighbouring charges' structures, and then in HSE06 (450 eV) from the best of those, at Γ. Spin–orbit coupling and zero-point motion are left out. Charged cells have Kumagai and Oba's correction, and vertical levels that of Gake et al., both in our own code, with the film's dielectric constants from perturbation theory in r²SCAN, at Γ in one to three of its cells.", "known_error": "In our tests, mostly on vacancies, H and main-group guests in oxides and nitrides, a site's thermodynamic level in HSE06 moved by 0.05 eV in VASP at the same structures (root mean square), by 0.2 in a cell four times as large, and by 0.2 with 60% more starts, which moved a mean of six sites by 0.1. Most hardly moved, and a few by 1 eV or more. Those starts moved HSE06's vertical levels by 0.4 eV, and formation energies in both HSE06 and r²SCAN by 0.2, apart from two sites in Si₃N₄. Where we compared them, HSE06's gaps of such cells lay from about 1.5 eV under measured ones (SiO₂ and AlN) to about 1 over (Nb₂O₅), so whether a level near an edge is in a real film's gap isn't settled.", "check_against_measurements": "In HSE06, eleven vertical levels in amorphous oxides were 0.9 eV from measured absorption, photoemission and detrapping energies (root mean square), which misses our bar of 0.6, though an absorption also has the attraction that these leave out. The error in a change was 1.2 eV, against 2.1 for predicting none. HSE06's thermodynamic levels in two silicate glasses failed against redox potentials in melts: under 80% of pairs were in order, and changes were worse than predicting none. A melt compensates each charge and these cells don't, and the errors follow the defect's charge, by about 1 eV for each unit.", "definitions": "A level is the Fermi level at which two relaxed charges are equal in energy, whatever barrier lies between them. A vertical level keeps the atoms of its first charge, and has no attraction between electron and hole. Each method's edges are its own highest filled and lowest empty levels of the same cell with nothing added. They can be tail states, and they and the film's own traps can lie on the miscoordinated atoms that a fast quench leaves. U is the level at which a charge gains an electron less that at which it loses one. It is given only at sites where every carrier is on or beside the defect, and the spin on the Al changes in both steps with no bond between anions made or broken, so its mean needn't be the difference of the mean levels. A carrier counts as spread if under about half of it lies in a sphere of 15 atoms' volume. So small a cell can't hold a shallow, hydrogen-like state. A state with no unpaired electron is spin-restricted. Each method has its own state of each charge, which is the lowest that it found, except that one with a spread carrier has to be 0.7 eV lower to count, and one with a carrier trapped elsewhere 0.5 eV. Charges that weren't tried can be lower, as the film itself can trap further carriers. A bond is any contact within 0.45 Å of the covalent radii's sum that no third atom bridges at over 80°. Formation energies have the Fermi level at the method's own valence edge, and exchange atoms with fcc Al and ω-Zr. They leave out what the glass itself gained, where undoing the defect shows a gain. If the Al held all the change, its formal valence would be the charge plus 4. An atom's spin or share is that in its Voronoi cell.", "charges_tried": ["0", "−1"], "site": "5 of 6", "place_angstrom": [4.32, 9.78, 4.24], "bonds_of_the_Zr_that_was_there_in_r2scan": "O at 2.02, O at 2.06, O at 2.07, O at 2.10, O at 2.15, O at 2.17 Å", "the_host_cells_atoms_by_number_of_bonds_in_r2scan": {"O": {"2": 2, "3": 42, "4": 27, "5": 1}, "Zr": {"5": 1, "6": 13, "7": 16, "8": 6}}, "structure_before_relaxing_made_from_the_r2scan_host": {"lattice_angstrom": [[11.204, 0.225, 0.148], [0.222, 10.818, -0.21], [0.147, -0.21, 11.094]], "positions_angstrom": {"O1": [10.89, 10.2, 6.5], "O2": [0.36, 4.47, 8.98], "O3": [2.7, 1.7, 4.26], "O4": [1.97, 10.28, 7.81], "O5": [10.08, 2.82, 10.54], "O6": [5.48, 2.83, 4.78], "O7": [5.04, 0.45, 3.21], "O8": [6.17, 8.89, 4.09], "O9": [1.92, 9.09, 10.5], "O10": [4.14, 3.15, 9.76], "O11": [0.84, 1.11, 2.37], "O12": [7.77, 1.85, 2.73], "O13": [2.63, 1.55, 0.39], "O14": [1.19, 3.8, 0.32], "O15": [4.67, 7.08, 9.78], "O16": [3.24, 2.9, 6.46], "O17": [1.28, 7.68, 4.29], "O18": [2.52, 5.21, 7.84], "O19": [7.47, 0.06, 6.06], "O20": [2.7, 5.44, 1.47], "O21": [10.28, 1.81, 4.56], "O22": [6.87, 7.38, 0.7], "O23": [0.3, 4.13, 6.04], "O24": [10.19, 2.56, 7.76], "O25": [10.8, 9.93, 1.43], "O26": [4.38, 7.54, 1.71], "O27": [7.12, 6.85, 3.22], "O28": [11.03, 7.25, 10.78], "O29": [4.79, 0.23, 5.97], "O30": [9.69, 4.94, 4.52], "O31": [9.7, 10.87, 9.05], "O32": [9.7, 5.46, 0.85], "O33": [10.07, 2.91, 2.05], "O34": [9.14, 7.84, 1.9], "O35": [2.51, 10.11, 5.38], "O36": [2.15, 5.13, 4.26], "O37": [9.0, 8.88, 10.55], "O38": [9.23, 0.97, 0.76], "O39": [6.36, 2.26, 7.9], "O40": [8.51, 8.19, 6.68], "O41": [6.8, 10.05, 9.03], "O42": [8.43, 10.26, 3.4], "O43": [9.81, 7.74, 4.38], "O44": [4.18, 0.34, 8.48], "O45": [7.2, 5.64, 5.64], "O46": [0.42, 6.78, 6.59], "O47": [3.89, 7.79, 4.62], "O48": [4.35, 9.53, 10.66], "O49": [1.83, 1.82, 8.64], "O50": [10.95, 10.18, 3.94], "O51": [1.6, 7.66, 1.62], "O52": [2.91, 10.03, 2.82], "O53": [8.48, 4.42, 7.31], "O54": [7.82, 2.66, 5.45], "O55": [4.72, 5.53, 3.45], "O56": [4.66, 5.13, 5.95], "O57": [5.74, 7.42, 6.9], "O58": [7.32, 7.23, 9.29], "O59": [0.99, 1.46, 6.32], "O60": [2.79, 7.69, 7.61], "O61": [0.53, 0.34, 10.2], "O62": [7.14, 1.96, 10.75], "O63": [0.31, 8.46, 8.47], "O64": [6.81, 9.99, 0.74], "O65": [9.6, 6.25, 8.82], "O66": [7.54, 4.67, 2.09], "O67": [2.15, 6.25, 10.26], "O68": [5.98, 4.94, 8.21], "O69": [3.77, 3.03, 2.38], "O70": [11.19, 6.23, 2.79], "O71": [7.97, 4.44, 10.28], "O72": [5.27, 4.54, 0.44], "Zr73": [6.42, 3.89, 6.37], "Zr74": [3.07, 7.94, 0.08], "Zr75": [6.74, 1.24, 4.27], "Zr76": [5.82, 5.89, 1.76], "Zr77": [6.13, 8.51, 10.31], "Zr78": [9.62, 4.12, 9.04], "Zr79": [8.42, 3.24, 0.89], "Zr80": [3.2, 1.03, 2.34], "Zr81": [0.26, 2.06, 0.53], "Zr82": [7.96, 0.06, 10.62], "Zr83": [11.11, 0.8, 8.26], "Zr84": [11.08, 8.49, 2.81], "Zr85": [0.84, 6.49, 8.65], "Zr86": [8.92, 6.85, 10.73], "Zr87": [10.99, 9.47, 10.43], "Zr88": [6.07, 3.49, 9.68], "Zr89": [9.68, 0.8, 2.75], "Zr90": [4.27, 6.28, 7.85], "Zr91": [3.67, 3.69, 4.51], "Zr92": [6.09, 0.3, 7.6], "Zr93": [0.67, 5.75, 0.69], "Zr94": [7.34, 8.83, 2.36], "Zr95": [0.93, 0.61, 4.47], "Zr96": [1.55, 3.49, 7.53], "Zr97": [9.26, 9.5, 5.44], "Zr98": [7.84, 6.55, 7.5], "Zr99": [3.29, 3.73, 0.51], "Zr100": [2.96, 0.88, 6.88], "Zr101": [2.69, -0.08, 9.9], "Zr102": [9.7, 3.31, 5.79], "Zr103": [1.42, 8.63, 6.53], "Zr104": [9.01, 5.92, 2.86], "Zr105": [5.75, 6.85, 4.9], "Zr106": [2.85, 6.77, 3.14], "Zr107": [0.25, 5.83, 4.84], "Al108": [4.32, 9.78, 4.24]}}, "gap_in_hse06_ev": 5.26, "gap_in_r2scan_ev": 4.09, "levels": [{"charges": "0/−1", "above_valence_edge_in_hse06_ev": 1.35, "below_conduction_edge_in_hse06_ev": 3.91, "above_valence_edge_in_r2scan_ev": 0.6, "notes_on_hse06": ["Here a carrier lies mainly on the film's atoms beyond the defect's first neighbours at charge 0, in a trap that the film has anyway or that the defect made."]}], "states_in_hse06": [{"charge": "0", "unpaired_electrons": 1, "carriers": "some trapped elsewhere in the film", "lowest_of_the_charges_tried_at_fermi_levels": "below 1.35 eV", "formation_energy_in_r2scan_ev": 3.78, "bonds_of_the_added_Al": "O at 1.79, O at 1.79, O at 1.87, O at 1.91, O at 2.01 Å", "atoms_with_most_spin": [{"atom": "O7", "spin": 0.77, "from_the_added_atom_angstrom": 2.9, "bonds": "Zr at 2.11, Zr at 2.12 Å"}, {"atom": "O8", "spin": 0.19, "from_the_added_atom_angstrom": 1.9, "bonds": "Al at 1.87, Zr at 2.04, Zr at 2.33 Å"}], "other_minima": [{"uncorrected_energy_over_this_in_hse06_ev": 0.59, "unpaired_electrons": 1, "carriers": "on or beside the defect"}], "unpaired_electrons_tried_in_either_method": [1], "starts": {"HSE06": 3, "r²SCAN": 10}, "largest_force_ev_per_angstrom": 0.035, "relaxed_positions_of_atoms_that_moved_over_0.15_angstrom": {"O7": [5.12, 1.02, 2.82], "O8": [5.95, 9.89, 3.54], "O27": [6.95, 7.15, 3.34], "O29": [4.72, 0.11, 5.88], "O47": [4.17, 7.98, 4.45], "O52": [3.2, 10.14, 2.91], "O60": [3.0, 7.72, 7.37], "O66": [7.53, 4.82, 2.18], "Zr85": [0.69, 6.42, 8.67], "Zr94": [7.28, 8.99, 2.28], "Zr104": [8.99, 6.07, 2.96], "Zr105": [5.65, 6.65, 5.0]}}, {"charge": "−1", "unpaired_electrons": 0, "lowest_of_the_charges_tried_at_fermi_levels": "above 1.35 eV", "formation_energy_in_r2scan_ev": 4.37, "correction_included_in_hse06_ev": 0.25, "bonds_of_the_added_Al": "O at 1.80, O at 1.83, O at 1.87, O at 1.90, O at 2.00 Å", "unpaired_electrons_tried_in_either_method": [0], "starts": {"HSE06": 1, "r²SCAN": 8}, "largest_force_ev_per_angstrom": 0.036, "relaxed_positions_of_atoms_that_moved_over_0.15_angstrom": {"O7": [5.34, 0.7, 3.01], "O8": [5.89, 8.94, 3.96], "O10": [4.19, 2.92, 9.92], "O11": [0.68, 1.0, 2.38], "O29": [4.69, -0.02, 5.91], "O52": [3.27, 10.01, 2.97], "Zr80": [3.49, 0.96, 2.45], "Al108": [4.2, 9.56, 4.44]}}]}